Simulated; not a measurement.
{"formula": "BaCa2MgSi2O8", "space_group": "P-3", "property": "core-level shift in X-ray photoemission", "of": {"line": "Ba 3d", "reference": "barium, in space group 229"}, "method": {"name": "r²SCAN without spin–orbit coupling, with a core electron taken out of one atom in a supercell of 42 atoms, and the valence electrons relaxed (ΔSCF). Our own script subtracts the reference crystal's result", "program": "VASP 6.6.1, with our DFT code and pydefect 0.10.1 for a charged supercell's images", "known_error": "In our tests on 16 lines of oxides with a gap, 11 shifts were 0.4 to 1.5 eV above the measured ones, by 1.1 on average, and the others, which were Ti's and those of the narrow-gap Bi₂O₂Se, were up to 0.8 below them."}, "notes": ["The hole leaves the supercell charged. The screening part includes a correction of +0.82 eV for its periodic images, with the electrons' permittivity of 3.1 to 3.2 that our DFT code gives in r²SCAN.", "Counted from the valence band's top, as the known error's measurements of such crystals are too, a shift tells as much of that top as of the atom's charge. Counted from the Fermi level, as most spectra are, the line would lie higher by up to that top's real distance from the conduction band. The top is r²SCAN's, whose error differs between kinds of state, so a small shift between two crystals with unlike tops may be the functional's.", "A positive shift is a higher binding energy than the reference's. The initial-state part is from the level's depth in the ground state, and the screening part is positive where the hole is screened less well than in the reference. Satellites, vibrations and surfaces are left out.", "The level's depth is from the crystal's own cell, and the screening part from two runs of the supercell with the same settings, with the hole and without. There the hole's atom is a species of its own, and the others may have softer PAW files.", "The reference was calculated at its measured structure.", "The remaining notes are on the crystal's structure and ground state.", "The gap in r²SCAN is typically 20 to 30% too narrow, by our tests."], "caution": "The crystal's structure or ground state is in some doubt; see the notes after the results.", "values": {"binding_energy_from_the_valence_band_top_eV": 777.77, "binding_energy_shift_eV": -2.73, "initial_state_part_eV": -4.94, "screening_part_eV": 2.21, "counted_from": "the valence band's top", "reference_counted_from": "the Fermi level"}, "structure": {"cell": {"a": 5.425, "c": 6.8}, "sites": [["Ba", "1a", 0, 0, 0], ["Ca", "2d", "1/3", "2/3", 0.3407], ["Mg", "1b", 0, 0, 0.5], ["Si", "2d", "1/3", "2/3", 0.7727], ["O", "2d", "1/3", "2/3", 0.0085], ["O", "6g", 0.1163, 0.3544, 0.6752]], "relaxed_in": "r²SCAN", "starting_structure": "a measured one from the Crystallography Open Database"}, "ground_state": {"method": "r²SCAN", "program": "our DFT code", "energy_above_hull_meV_per_atom": 0, "magnetic_order": "none"}, "notes_on_the_results": {"notes": ["The remaining notes are on the crystal's structure and ground state.", "Learned potentials relaxed some other structures of this formula and put them higher, and DFT didn't calculate them, so one may still be lower."]}, "run_times": {"this_property": ["Our DFT code, r²SCAN DFPT permittivity and Born charges with their ground state (14 atoms, 72 k-points, further k-points of its own for the field's response): 9 s on 16 vCPUs (AMD EPYC).", "pydefect, image-charge correction: 2 s on 4 vCPUs (AMD EPYC).", "Its runs, timed or not, include those on its reference."]}}